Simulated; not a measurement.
{"material": "amorphous In₂₀Ge₁₉Te₆₁", "family": "selector and phase-change alloys", "design": {"base": "Te", "second": "Ge", "second_percent": 19, "third": "In", "third_percent": 20, "fourth": null, "fourth_percent": 0}, "nominal_atomic_percent": {"Ge": 19.0, "In": 20.0, "Te": 61.0}, "method": "One cell of this glass, which learned potentials quenched from the melt and DFT then relaxed. One cell's values scatter about the glass's. The melts were cooled under a load, which was chosen to bring six trial glasses near their measured densities. So fast a quench leaves more disorder than a real glass has, and the composition may really crystallise or unmix. VASP then calculated the cells in r²SCAN+rVV10 at one k-point, without spin. A cell counts as relaxed if no force is over 0.15 eV/Å. A learned potential proposes how the ions follow a strain or a field, and directions in which it slides are pinned. That can leave one cell's modulus a fifth too high. The moduli are Voigt's averages, an upper bound. Neighbours are counted within 0.4 Å of the sum of their covalent radii but not across four-membered rings, and their means are over the atoms. The mean bond length averages each kind of bond's median. The formation energy is from the elements' crystals and molecules, whose runs had their own cutoff and k-meshes, with no correction. The electrons' responses are plain r²SCAN's. The spectrum is of independent electrons on a finer mesh, with the empty bands raised by HSE06's shift. Tauc's line is fitted where α is 100,000 to 400,000 per cm. The index is at 1550 nm, from that spectrum alone. The index leaves out the defects' absorption, below the Tauc gap or under 0.25 eV in r²SCAN. A nearly gapless cell's index can be a fifth from the others'.", "check_against_measurements": {"summary": "Against measurements on chalcogenide films and glasses, this method's mean error, and its root-mean-square error in a change, were: density 3% low and 4% (32 cases, and 1 with no value); Young's modulus 14% low and 20% (32 cases); index 7% high and 11% (18 cases); dielectric constant κ 4% high and 24% (8 cases, and 2 with no value); Tauc gap 22% low and 29% (27 cases). Over amorphous materials of all sorts, they were 1% high and 2% for 50 bond lengths, and 1% high and 13% for 53 coordination numbers. Between like materials the Tauc gap did no better than predicting no change. There were too few cases to judge dielectric constant κ. No formation energy or thermal conductivity was compared.", "properties": {"density": {"bar": "met", "least_change_taken_as_resolved": "10%"}, "Young's modulus": {"bar": "missed, with an error in a change of 20%, against a bar of 13% and 44% for predicting no change", "least_change_taken_as_resolved": "22%"}, "refractive index": {"bar": "missed, with an error in a change of 11%, against a bar of 3.5% and 22% for predicting no change", "least_change_taken_as_resolved": "13%"}, "mean bond length": {"bar": "missed, with an error in a change of 2.7% among films, against a bar of 2% and 22% for predicting no change", "least_change_taken_as_resolved": "4%"}, "mean coordination number": {"bar": "missed, with an error in a change of 13% (15% among films), against a bar of 10% and 69% for predicting no change", "least_change_taken_as_resolved": "17%"}}, "failed": {"Tauc gap, between like materials": "an error in a change of 29%, against a bar of 9% and 24% for predicting no change"}}, "atoms_in_the_cell": {"Ge": 19, "In": 20, "Te": 61}, "density_g_per_cm3": 5.62, "youngs_modulus_gpa": 27.078, "mean_coordination": 3.06, "mean_bond_length_angstrom": 2.809, "formation_energy_ev_per_atom": -0.132, "static_dielectric_constant": 23.383, "refractive_index": 4.088, "tauc_gap_ev": 0.626, "bulk_modulus_gpa": 21.046, "shear_modulus_gpa": 10.531, "electronic_dielectric_constant": 13.023, "hse06_gap_between_levels_at_gamma_ev": 0.874, "failures": [], "structure_from_the_learned_potential": {"cubic_cell_side_angstrom": 14.943, "positions_angstrom": {"Ge": [[8.689, 13.662, 6.349], [8.38, 8.883, 1.204], [6.479, 6.825, 10.323], [5.918, 11.756, 3.155], [3.98, 9.276, 10.761], [10.801, 1.453, 12.412], [8.741, 7.611, 7.455], [10.445, 7.294, 9.182], [10.775, 1.521, 1.355], [5.238, 7.177, 13.831], [14.613, 10.14, 12.411], [13.191, 8.973, 6.952], [3.816, 2.559, 5.291], [4.133, 6.858, 3.771], [8.816, 14.832, 9.968], [9.32, 11.328, 9.515], [2.629, 2.323, 7.608], [5.41, 7.441, 7.045], [1.623, 0.596, 13.069]], "In": [[0.709, 6.149, 6.127], [12.855, 12.798, 8.515], [3.816, 12.548, 11.815], [7.608, 5.32, 2.223], [10.356, 8.42, 12.605], [6.513, 0.947, 7.438], [2.734, 4.559, 11.777], [1.24, 10.581, 8.478], [13.887, 3.285, 14.059], [11.745, 10.487, 0.673], [5.904, 0.502, 12.774], [9.902, 13.099, 2.391], [14.377, 13.195, 1.534], [11.71, 6.118, 5.612], [3.152, 14.625, 2.331], [14.925, 2.947, 3.311], [13.964, 1.92, 9.985], [7.341, 1.102, 3.315], [1.176, 6.692, 0.625], [2.421, 10.269, 2.447]], "Te": [[2.875, 8.858, 4.855], [1.152, 3.761, 9.472], [3.702, 5.814, 1.45], [4.671, 11.756, 5.469], [14.062, 5.003, 1.559], [13.687, 5.214, 11.864], [9.246, 10.538, 14.08], [5.087, 2.144, 14.897], [2.065, 13.665, 14.788], [8.116, 1.89, 11.515], [1.914, 2.969, 14.104], [12.333, 11.833, 3.121], [4.918, 10.342, 1.221], [6.831, 13.45, 9.122], [7.225, 5.479, 7.774], [13.85, 7.641, 4.55], [9.24, 6.214, 11.231], [13.363, 12.073, 13.957], [3.724, 7.116, 9.316], [7.795, 6.629, 14.621], [3.342, 0.339, 11.115], [13.795, 0.378, 7.66], [14.858, 12.091, 10.492], [14.532, 3.527, 6.001], [6.502, 3.03, 5.129], [4.932, 2.676, 8.951], [1.155, 6.745, 12.698], [9.86, 0.258, 4.251], [1.458, 12.74, 3.562], [12.228, 7.079, 14.195], [3.45, 5.26, 5.794], [7.074, 9.436, 8.097], [5.515, 4.906, 12.212], [7.645, 2.703, 0.961], [10.556, 11.819, 7.096], [12.367, 5.839, 8.32], [11.567, 3.257, 10.486], [14.524, 11.365, 6.373], [8.362, 11.157, 3.7], [2.472, 10.189, 12.816], [1.766, 14.733, 7.16], [6.681, 7.256, 4.061], [0.303, 9.278, 1.001], [9.828, 8.148, 5.195], [5.89, 14.067, 1.88], [6.296, 12.749, 13.04], [2.782, 2.431, 2.82], [13.644, 1.028, 1.583], [6.242, 9.157, 12.048], [10.316, 3.745, 5.263], [4.49, 14.597, 5.747], [13.999, 0.591, 12.467], [10.766, 13.368, 10.869], [9.436, 1.078, 7.729], [11.478, 9.518, 10.17], [11.008, 7.979, 1.698], [10.993, 3.341, 14.258], [10.287, 4.491, 2.642], [3.948, 11.3, 9.071], [9.902, 14.284, 14.86], [0.315, 7.89, 8.483]]}}, "structure_relaxed_by_dft": {"cubic_cell_side_angstrom": 15.017, "positions_angstrom": {"Ge": [[8.649, 13.675, 6.335], [8.408, 8.986, 1.195], [6.554, 6.811, 10.379], [6.069, 11.977, 3.176], [3.91, 9.151, 11.001], [11.004, 1.315, 12.432], [8.815, 7.6, 7.519], [10.56, 7.259, 9.19], [10.987, 1.482, 1.408], [5.17, 7.001, 13.879], [14.635, 10.224, 12.399], [13.224, 8.993, 6.951], [3.895, 2.705, 5.305], [3.84, 7.093, 4.042], [8.907, 14.793, 9.969], [9.46, 11.304, 9.466], [2.424, 2.418, 7.52], [5.458, 7.479, 7.083], [1.702, 0.679, 13.096]], "In": [[0.575, 6.09, 6.322], [12.923, 12.739, 8.583], [3.77, 12.515, 11.891], [7.189, 5.311, 2.717], [10.467, 8.432, 12.654], [6.447, 0.743, 7.71], [2.86, 4.791, 11.682], [1.24, 10.465, 8.583], [13.999, 3.314, 14.116], [11.902, 10.548, 0.71], [6.009, 0.337, 12.748], [10.034, 13.219, 2.408], [14.552, 13.314, 1.438], [11.804, 6.193, 5.399], [3.18, 14.838, 2.381], [0.02, 2.988, 3.312], [14.034, 1.921, 10.027], [7.444, 1.267, 3.118], [1.044, 6.804, 0.736], [2.412, 10.398, 2.633]], "Te": [[2.622, 9.097, 5.122], [1.092, 3.798, 9.563], [3.675, 6.303, 1.583], [5.162, 12.025, 5.642], [14.052, 5.034, 1.594], [13.69, 5.341, 11.988], [9.324, 10.536, 14.103], [5.185, 1.958, 14.859], [2.166, 13.84, 14.86], [8.274, 1.727, 11.605], [1.913, 3.1, 14.025], [12.507, 12.022, 3.107], [4.905, 10.476, 1.372], [6.903, 13.34, 9.213], [7.26, 5.488, 7.798], [14.05, 7.703, 4.584], [9.288, 6.247, 11.264], [13.406, 12.154, 13.974], [3.558, 7.016, 9.569], [7.612, 6.585, 14.986], [3.407, 0.264, 11.127], [13.799, 0.306, 7.694], [0.046, 12.181, 10.53], [14.562, 3.423, 6.055], [6.558, 3.307, 4.824], [4.901, 2.761, 8.788], [1.09, 6.781, 12.863], [9.818, 0.273, 4.304], [1.466, 12.957, 3.605], [12.251, 7.009, 14.285], [3.388, 5.339, 6.042], [7.138, 9.405, 8.254], [5.66, 4.791, 12.246], [7.659, 2.908, 0.795], [10.62, 11.857, 7.022], [12.264, 5.647, 8.144], [11.653, 3.271, 10.616], [14.633, 11.332, 6.47], [8.507, 11.167, 3.557], [2.406, 10.172, 12.991], [1.615, 14.832, 7.287], [6.375, 7.641, 4.273], [0.267, 9.456, 1.099], [9.801, 8.12, 5.199], [5.915, 14.239, 1.826], [6.302, 12.633, 13.056], [2.83, 2.603, 2.777], [13.85, 1.084, 1.479], [6.178, 9.064, 12.313], [11.372, 3.667, 4.382], [4.539, 14.733, 5.8], [14.164, 0.492, 12.458], [10.863, 13.304, 10.89], [9.419, 1.017, 7.717], [11.627, 9.487, 10.18], [11.056, 8.101, 1.738], [11.106, 3.189, 14.294], [9.939, 4.766, 2.302], [3.974, 11.089, 9.208], [10.127, 14.401, 14.942], [0.132, 7.838, 8.638]]}}, "run_times": ["melt and quench on a learned NEP in LAMMPS, and an anneal on PET-MAD-S 1.6, 6 runs (100 atoms): 1,054 to 1,424 s each on 4 vCPUs (AMD EPYC).", "r²SCAN+rVV10 relaxation in VASP, 6 runs (100 atoms): 400 to 1,157 s each on 16 vCPUs (AMD EPYC, Intel Xeon).", "r²SCAN response to a field in VASP, 3 runs (100 atoms): 2,599 to 8,331 s each on 16 vCPUs (AMD EPYC).", "r²SCAN+rVV10 force constants in VASP, 3 runs (100 atoms): 586 to 1,997 s each on 16 vCPUs (AMD EPYC, Intel Xeon).", "r²SCAN+rVV10 elastic constants in VASP, 6 runs (100 atoms): 774 to 1,671 s each on 16 vCPUs (AMD EPYC, Intel Xeon).", "HSE06 levels in VASP, 4 runs (100 atoms): 136 to 308 s each on 16 vCPUs (AMD EPYC).", "r²SCAN optical spectrum in VASP, 4 runs (100 atoms): 415 to 808 s each on 16 vCPUs (AMD EPYC).", "r²SCAN response to a field in VASP, with no result: 8,748 s on 16 vCPUs (AMD EPYC)."]}